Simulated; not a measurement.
{"formula": "Co3(PO4)2", "space_group": "P2_1/c", "property": "Raman spectrum", "method": {"name": "harmonic modes at Γ, from force constants by displacements in r²SCAN+U", "program": "The DFT code, with our own scripts for the modes and their symmetries", "known_error": "In our tests on 11 magnets with a gap, ten of them with a U, half of 62 measured Raman lines were met within 1.2%, and nine in ten within 3.8%."}, "notes": ["Only a few kinds of bond are examined in naming a mode's motion, so it may also stretch others.", "At third order the DFT code takes a magnet only in a GGA without a U, whose gap is usually far too narrow, and the response may then be several times too large.", "Scattering by magnons is left out.", "The remaining notes are on the crystal's structure and ground state.", "In our tests on oxides, the gap in r²SCAN with a U missed measured ones by 0.5 eV on average, and was about as often too wide as too narrow.", "r²SCAN+U can choose the wrong magnetic order, or give one to a crystal that really has none."], "values": {"lines_allowed_by_symmetry": 36, "strongest_line_cm-1": null, "strongest_line_percent_of_area": null, "strongest_line_efficiency_1e-9_per_cm_per_sr": null, "total_efficiency_1e-9_per_cm_per_sr": null, "lines": [{"frequency_cm-1": 94, "symmetry": "Bg", "kinetic_energy_and_motion": "Co 53%, O 33%"}, {"frequency_cm-1": 102, "symmetry": "Ag", "kinetic_energy_and_motion": "Co 54%, O 31%"}, {"frequency_cm-1": 111, "symmetry": "Ag", "kinetic_energy_and_motion": "Co 50%, O 35%, P 15%"}, {"frequency_cm-1": 147, "symmetry": "Ag", "kinetic_energy_and_motion": "O 47%, Co 34%, P 19%; shifts PO₄ groups"}, {"frequency_cm-1": 153, "symmetry": "Bg", "kinetic_energy_and_motion": "O 66%, Co 28%; turns PO₄ groups"}, {"frequency_cm-1": 154, "symmetry": "Ag", "kinetic_energy_and_motion": "O 93%; turns PO₄ groups"}, {"frequency_cm-1": 159, "symmetry": "Bg", "kinetic_energy_and_motion": "Co 50%, O 46%"}, {"frequency_cm-1": 203, "symmetry": "Ag", "kinetic_energy_and_motion": "O 59%, Co 27%"}, {"frequency_cm-1": 206, "symmetry": "Bg", "kinetic_energy_and_motion": "O 70%, P 18%"}, {"frequency_cm-1": 222, "symmetry": "Bg", "kinetic_energy_and_motion": "O 46%, Co 44%"}, {"frequency_cm-1": 237, "symmetry": "Ag", "kinetic_energy_and_motion": "O 68%, Co 32%; turns PO₄ groups"}, {"frequency_cm-1": 241, "symmetry": "Bg", "kinetic_energy_and_motion": "O 62%, P 22%, Co 16%; shifts PO₄ groups"}, {"frequency_cm-1": 270, "symmetry": "Ag", "kinetic_energy_and_motion": "O 77%, Co 18%; turns PO₄ groups"}, {"frequency_cm-1": 292, "symmetry": "Ag", "kinetic_energy_and_motion": "O 51%, Co 34%, P 15%"}, {"frequency_cm-1": 302, "symmetry": "Bg", "kinetic_energy_and_motion": "Co 56%, O 41%"}, {"frequency_cm-1": 317, "symmetry": "Bg", "kinetic_energy_and_motion": "O 78%, Co 19%; stretches Co–O"}, {"frequency_cm-1": 335, "symmetry": "Bg", "kinetic_energy_and_motion": "O 71%, P 24%; stretches Co–O"}, {"frequency_cm-1": 346, "symmetry": "Ag", "kinetic_energy_and_motion": "O 60%, Co 32%; stretches Co–O"}, {"frequency_cm-1": 437, "symmetry": "Bg", "kinetic_energy_and_motion": "O 88%; bends PO₄ groups"}, {"frequency_cm-1": 447, "symmetry": "Ag", "kinetic_energy_and_motion": "O 89%; bends PO₄ groups"}, {"frequency_cm-1": 478, "symmetry": "Ag", "kinetic_energy_and_motion": "O 96%; bends PO₄ groups"}, {"frequency_cm-1": 491, "symmetry": "Bg", "kinetic_energy_and_motion": "O 92%; bends PO₄ groups"}, {"frequency_cm-1": 551, "symmetry": "Bg", "kinetic_energy_and_motion": "O 67%, P 32%; bends PO₄ groups"}, {"frequency_cm-1": 553, "symmetry": "Ag", "kinetic_energy_and_motion": "O 63%, P 34%; bends PO₄ groups"}, {"frequency_cm-1": 597, "symmetry": "Ag", "kinetic_energy_and_motion": "O 67%, P 32%; bends PO₄ groups"}, {"frequency_cm-1": 605, "symmetry": "Ag", "kinetic_energy_and_motion": "O 81%, P 17%; bends PO₄ groups"}, {"frequency_cm-1": 608, "symmetry": "Bg", "kinetic_energy_and_motion": "O 86%; bends PO₄ groups"}, {"frequency_cm-1": 616, "symmetry": "Bg", "kinetic_energy_and_motion": "O 78%, P 21%; bends PO₄ groups"}, {"frequency_cm-1": 949, "symmetry": "Ag", "kinetic_energy_and_motion": "O 77%, P 23%; stretches P–O"}, {"frequency_cm-1": 964, "symmetry": "Bg", "kinetic_energy_and_motion": "O 94%; stretches P–O symmetrically"}, {"frequency_cm-1": 1005, "symmetry": "Ag", "kinetic_energy_and_motion": "O 81%, P 19%; stretches P–O"}, {"frequency_cm-1": 1023, "symmetry": "Ag", "kinetic_energy_and_motion": "O 60%, P 40%; stretches P–O antisymmetrically"}, {"frequency_cm-1": 1040, "symmetry": "Bg", "kinetic_energy_and_motion": "O 58%, P 42%; stretches P–O antisymmetrically"}, {"frequency_cm-1": 1063, "symmetry": "Ag", "kinetic_energy_and_motion": "O 63%, P 37%; stretches P–O antisymmetrically"}, {"frequency_cm-1": 1076, "symmetry": "Bg", "kinetic_energy_and_motion": "O 62%, P 38%; stretches P–O antisymmetrically"}, {"frequency_cm-1": 1113, "symmetry": "Bg", "kinetic_energy_and_motion": "O 62%, P 38%; stretches P–O antisymmetrically"}], "optical_modes_by_where_symmetry_allows_them": {"Raman": "18Ag + 18Bg", "infrared": "20Au + 19Bu"}}, "structure": {"cell": {"a": 5.064, "b": 8.371, "c": 8.798, "beta": 120.79}, "sites": [["Co", "2a", 0, 0, 0], ["Co", "4e", 0.0195, 0.1395, 0.6147], ["P", "4e", 0.3425, 0.6944, 0.3027], ["O", "4e", 0.1955, 0.6371, 0.7441], ["O", "4e", 0.1889, 0.5795, 0.1431], ["O", "4e", 0.2767, 0.6432, 0.4472], ["O", "4e", 0.3102, 0.1951, 0.1267]], "relaxed_in": "r²SCAN+U (U = 2.3 eV on Co)", "starting_structure": "a measured one from the Crystallography Open Database"}, "ground_state": {"method": "r²SCAN+U", "program": "dft", "energy_above_hull_meV_per_atom": 0, "magnetic_order": "antiferromagnetic"}, "notes_on_the_results": {"notes": ["The run for the Raman lines' strengths gave no result.", "A separate calculation of its harmonic spectrum, by frozen waves, found no imaginary mode at its own wavevectors."]}, "run_times": {"this_property": ["r²SCAN+U finite-difference Γ-point phonons with their ground state (52 atoms, 16 k-points, spin-polarised): 24 min on 16 vCPUs (Intel Xeon).", "PBEsol single point (52 atoms, 16 k-points, spin-polarised): 12 s on 16 vCPUs (AMD EPYC).", "PBEsol DFPT Raman tensors and χ⁽²⁾ with their ground state, stopped by an error (52 atoms, 3×3×3 k-mesh, spin-polarised): 31 min on 16 vCPUs (AMD EPYC).", "Together these used 15 vCPU-hours."]}}